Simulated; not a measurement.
{"formula": "MgPt2Cu", "space_group": "Cmmm", "property": "orbital make-up of the electronic states", "method": {"name": "r²SCAN, with Löwdin's projections of the states", "program": "our DFT code", "known_error": "In our tests on 61 crystals, our DFT code and VASP agreed within 0.05 eV on a centre and 1 point on a share nine times in ten, but another choice of orbitals often changes a share by 10 to 60% of itself, and typically moves a centre by 0.1 eV, or by 0.3 for an early metal's d and 0.7 for a metal's p."}, "notes": ["Our DFT code projects the states on free atoms' orbitals, made orthogonal by Löwdin's method, and our own script averages over energy, so counts and shares are approximate.", "A shell's centre is the mean energy of the middle 80% of its filled states, over all its element's atoms, and its marks are the means around their 10% and 90% points. Its count includes its share of the bonds, so a formally empty shell has one too.", "Energies are from the Fermi level, and states are counted down to −12 eV. A shell may have gaps between its marks, so its centre is a mean and needn't be a level. Weight in a distant band can pull a mark far out, and the centre too.", "Densities of states are of both spins, and are converged to about 5%, except beside narrow peaks and in dips. Those at the Fermi level are averaged over about 0.1 eV, so beside a steep edge they take in its tail.", "The rest of the states lies in shells that aren't named, such as most elements' outer s, or in no orbital, as between the atoms. Most metals' empty p shells aren't projected on, so their neighbours' counts and shares take in part of that weight.", "These states are calculated without spin–orbit coupling, which would split Pt 5d."], "structure": {"cell": {"a": 5.669, "b": 7.015, "c": 2.883}, "sites": [["Mg", "2a", 0, 0, 0], ["Pt", "4f", 0.25, 0.25, 0.5], ["Cu", "2b", 0.5, 0, 0]], "relaxed_in": "r²SCAN", "starting_structure": "a calculated one from the Alexandria database"}, "values": {"filled_shells": {"Pt 5d": {"electrons_per_atom": 9.3, "centre_eV": -3.1, "lower_mark_eV": -5.1, "upper_mark_eV": -1.0}, "Cu 3d": {"electrons_per_atom": 9.7, "centre_eV": -2.39, "lower_mark_eV": -4.2, "upper_mark_eV": -1.1}}, "states_at_the_fermi_level_per_eV_per_atom": 0.34, "mean_states_per_eV_per_atom_in_ranges_from_the_fermi_level": {"−1.5 to 0 eV": 0.94, "−0.3 to 0 eV": 0.4, "0 to 0.3 eV": 0.32, "0 to 1.5 eV": 0.24}, "shares_at_the_fermi_level_percent": {"Pt 5d": 43, "Cu 3d": 18, "the rest": 39}, "states_at_the_fermi_level_per_eV_per_atom_of_its_element": {"Pt 5d": 0.3, "Cu 3d": 0.25}}, "ground_state": {"method": "r²SCAN", "program": "our DFT code", "energy_above_hull_meV_per_atom": 33, "magnetic_order": "none"}, "notes_on_the_results": {"notes": ["Within 1.5 eV of the Fermi level the density of states, per eV and atom and averaged over about 0.1 eV, is highest (2.12) at the lower end of that range. Within 1.5 eV of the Fermi level it is lowest (0.20) at +1.10 eV.", "The remaining notes are on the crystal's structure and ground state.", "The crystal lies 33 meV per atom above another structure of this formula, one from OQMD in space group P4/mmm."]}, "run_times": {"this_property": ["Our DFT code, r²SCAN single point with density of states (4 atoms, 768 k-points, 5,175-point k-mesh for the density of states): 23 s on 4 vCPUs (AMD EPYC)."]}}